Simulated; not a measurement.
{"formula": "RaGd2PtO5", "space_group": "P4/mbm", "property": "electric field gradients and quadrupole couplings", "method": {"name": "r²SCAN", "program": "dft", "known_error": "In our tests on 74 crystals, none a known magnet or with a U, 83 quadrupole couplings lay typically 10% from the measured ones, but small ones can be far off, and in four salts with nearly degenerate d orbitals Fe's Mössbauer splittings were mostly 1.6 to 3 times too large."}, "notes": ["The gradients are for atoms at rest. Vzz is the tensor's principal value of largest size. A coupling is the size of eQVzz/h, for the isotope's tabulated quadrupole moment Q (Stone, IAEA, INDC(NDS)-0833, 2021). A site's number counts its element's sites in the structure's order.", "Spin–orbit coupling is left out, which can move the gradients at and beside Gd and Pt. In our tests it moved some heavy elements' by next to nothing, and Bi's in Bi₂Se₃ by over half.", "The gradient at Gd is less sure than the known error says: in our tests on three metals, Gd's was 0.4 to 1.6 times the measured one.", "We haven't compared a gradient at Ra with measurement, so the known error doesn't cover it.", "The gradients are those of the magnetic state, whose order, uneven filling of the orbitals or slight distortion can give a site a gradient or an asymmetry that the structure's symmetry forbids. Where it makes a site's atoms differ, the largest is given. An NQR line leaves out the hyperfine field of that order, which would split it.", "The remaining notes are on the crystal's structure and ground state.", "Nearly all the compounds of Ra from which the hull is built are copies of like elements' compounds, so a missing competing phase is likelier than usual.", "The gap in r²SCAN is typically 20 to 30% too narrow, by our tests.", "With spin–orbit coupling a gap in r²SCAN is usually too narrow, so it needn't be nearer the real one than the gap without.", "r²SCAN can choose the wrong magnetic order, or give one to a crystal that really has none."], "caution": "Some of these results are doubtful; see the notes after them.", "values": {"sites": {"Ra": {"Vzz_1e21_V_per_m2": -16.8, "asymmetry": 0.0}, "Gd": {"Vzz_1e21_V_per_m2": 11.7, "asymmetry": 0.17, "isotope": "155Gd", "quadrupole_coupling_size_MHz": 360, "highest_NQR_line_MHz": 181}, "Pt": {"Vzz_1e21_V_per_m2": null}, "O1": {"Vzz_1e21_V_per_m2": -1.53, "asymmetry": 0.0, "Vzz_axis": "along c", "isotope": "17O", "quadrupole_coupling_size_MHz": 0.948, "highest_NQR_line_MHz": 0.285}, "O2": {"Vzz_1e21_V_per_m2": 8.64, "asymmetry": 0.03, "Vzz_axis": "towards a neighbouring Pt", "isotope": "17O", "quadrupole_coupling_size_MHz": 5.35, "highest_NQR_line_MHz": 1.6}}}, "structure": {"cell": {"a": 6.67, "c": 5.941}, "sites": [["Ra", "2a", 0, 0, 0], ["Gd", "4h", 0.1746, 0.6746, 0.5], ["Pt", "2d", 0, 0.5, 0], ["O", "2b", 0, 0, 0.5], ["O", "8k", 0.3621, 0.8621, 0.26]], "relaxed_in": "r²SCAN", "starting_structure": "a guess, made by putting other elements into another crystal's structure, with its cell estimated from like compounds, by learned potentials and a fit to DFT's volumes"}, "ground_state": {"method": "r²SCAN", "program": "dft", "energy_above_hull_meV_per_atom": 0, "magnetic_order": "antiferromagnetic"}, "notes_on_the_results": {"notes": ["In 10²¹ V/m², Vzz comes out as +13.5 (asymmetry 0.84) at Pt. That isn't given as a value, since it's what is left of large parts that cancel, on which our codes have disagreed.", "By Löwdin's projections, O1's p orbital along the axis of Vzz holds 1.70 electrons, and the two across it 1.65 each on average; O2's p orbital along the axis of Vzz holds 1.52 electrons, and the two across it 1.72 each on average. These counts move charge from anions to cations, so they compare only between sites with like neighbours, and to about 0.03 electron. In our tests such counts followed large changes of a gradient, but not always those of about 10%.", "Where the asymmetry is near 1, Vzz's sign and axis say little."]}, "run_times": {"this_property": ["r²SCAN single point with electric field gradients (18 atoms, 144 k-points, spin-polarised): 32 s on 16 vCPUs (Intel Xeon).", "r²SCAN single point (18 atoms, 144 k-points, spin-polarised): 57 s on 16 vCPUs (Intel Xeon).", "Together these used 24 vCPU-minutes."]}}